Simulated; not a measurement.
{"formula": "Nb4NiSi", "space_group": "P4/mcc", "property": "surface energy and work function", "of": {"face": "(0 0 1)", "terminations": ["NiSi, with 4 Nb at 1.24 Å beneath it as cut", "4 Nb, with NiSi at 1.24 Å beneath it as cut"]}, "method": {"name": "r²SCAN on a slab", "program": "dft", "known_error": "In our r²SCAN tests, work functions were 0.2 eV too low on average and up to 0.7 (37 faces of 16 crystals), and five elements' mean surface energies within 21% of measurement; compounds' are untested."}, "notes": ["The slab has no spin, so any moment that Ni would take up at the face is left out.", "The surface stress is rough: in our test on one face of a metal, it went from 0.8 to 1.9 N/m with the mesh and the thickness.", "The slab's two sides differ, so its energy and stress are their means, and any pair of numbers is in the order of the terminations.", "The slab is bare and stoichiometric. A learned potential (PET-OMat) chose its cut and starting positions, from which r²SCAN relaxed it, with its middle held. A reconstruction may have been missed, and no other thickness was tried.", "The remaining notes are on the crystal's structure and ground state.", "A real form can lie above another if it is made at high pressure or temperature. DFT can also misrank two forms, as r²SCAN puts rutile above anatase, and hcp Co above bcc."], "caution": "The crystal's structure or ground state is in some doubt; see the notes after the results.", "values": {"mean_surface_energy_J_per_m2": 2.68, "work_function_eV": [4.46, 4.08], "mean_tensile_surface_stress_averaged_over_directions_N_per_m": 2.3, "outer_atoms_move_out_from_slab_middle_A": [{"Ni": -0.09, "Si": -0.11}, {"Nb": -0.15}]}, "structure": {"cell": {"a": 6.219, "c": 4.947}, "sites": [["Nb", "8m", 0.1551, 0.3364, 0], ["Ni", "2a", 0, 0, 0.25], ["Si", "2c", 0.5, 0.5, 0.25]], "relaxed_in": "r²SCAN", "starting_structure": "a calculated one from the Materials Project", "slab": {"atoms": 36, "thickness_A": 14.8, "surface_cell": {"a": 6.22, "b": 6.22, "gamma": 90.0}}}, "ground_state": {"method": "r²SCAN", "program": "dft", "energy_above_hull_meV_per_atom": 50, "magnetic_order": "none"}, "notes_on_the_results": {"notes": ["The cut breaks 31.0 Nb–Nb (2.94 to 3.20 Å), 10.3 Nb–Ni (2.61 Å), 10.3 Nb–Si (2.68 Å), 2.6 Ni–Ni (2.47 Å) and 2.6 Si–Si (2.47 Å) bonds per nm², for the two new faces together.", "Another cut of this face gives 2.67 J/m².", "The remaining notes are on the crystal's structure and ground state.", "The crystal lies 50 meV per atom above another structure of this formula, one from our own calculations in space group P4/nbm."]}, "run_times": {"this_property": ["The learned potential PET-OMat, first guess at the structure, which DFT may not use (12 atoms): 10 s on 4 vCPUs (AMD EPYC).", "The learned potential PET-OMat, screening and relaxations of candidate slabs, 4 runs (at most 112 atoms): from 36 s (1 face) to 3.9 min (13 faces) on 16 vCPUs (AMD EPYC), summing to 6.3 min.", "r²SCAN relaxation in a fixed cell, 5 runs (cell with vacuum): from 42 s (36 atoms, 36 k-points, 5 steps) to 4.0 min (72 atoms, 18 k-points, 6 steps) on 16 vCPUs (AMD EPYC), summing to 8.0 min.", "r²SCAN single point, 10 runs: from 14 s (12 atoms, 1,134 k-points) to 3.6 min (72 atoms, 45 k-points, cell with vacuum) on 16 vCPUs (AMD EPYC), summing to 9.4 min.", "Together these used 6.3 vCPU-hours.", "These runs were for 5 cuts of its faces together."]}}